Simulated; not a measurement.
{"formula": "Cs3PdBr5", "space_group": "P4/mbm", "property": "orbital make-up of the electronic states", "method": {"name": "r²SCAN+rVV10, with Löwdin's projections of the states", "program": "our DFT code", "known_error": "In our tests on 61 crystals, our DFT code and VASP agreed within 0.05 eV on a centre and 1 point on a share nine times in ten, but another choice of orbitals often changes a share by 10 to 60% of itself, and typically moves a centre by 0.1 eV, or by 0.3 for an early metal's d and 0.7 for a metal's p."}, "notes": ["Our DFT code projects the states on free atoms' orbitals, made orthogonal by Löwdin's method, and our own script averages over energy, so counts and shares are approximate.", "A shell's centre is the mean energy of the middle 80% of its filled states, over all its element's atoms, and its marks are the means around their 10% and 90% points. Its count includes its share of the bonds, so a formally empty shell has one too.", "Energies are from the valence-band top, and states are counted down to −12 eV, or −17 for Cs 5p and Br 4p. A shell may have gaps between its marks, so its centre is a mean and needn't be a level. Weight in a distant band can pull a mark far out, and the centre too.", "The shares of the highest filled and the lowest empty state are means over any states that are degenerate with them. Those within 0.3 eV can differ, since a flatter band nearby can outweigh that state.", "The rest of the states lies in shells that aren't named, such as most elements' outer s, or in no orbital, as between the atoms. Most metals' empty p shells aren't projected on, so their neighbours' counts and shares take in part of that weight.", "The empty d shell of Cs isn't projected on, so the other atoms' shares take in part of that weight.", "These states are calculated without spin–orbit coupling, which would split Br 4p and Cs 5p.", "The remaining notes are on the crystal's structure and ground state.", "In our tests on compounds of Rh, Ir, Pd, Pt or Au with oxygen or a halogen, the gap in r²SCAN+rVV10 was typically 30 to 50% narrower than HSE06's, which may itself be too wide."], "structure": {"cell": {"a": 9.251, "c": 8.104}, "sites": [["Cs", "2a", 0, 0, 0], ["Cs", "4h", 0.1625, 0.6625, 0.5], ["Pd", "2d", 0, 0.5, 0], ["Br", "2b", 0, 0, 0.5], ["Br", "8k", 0.3645, 0.8645, 0.2084]], "relaxed_in": "r²SCAN+rVV10", "starting_structure": "a calculated one from the Alexandria database"}, "values": {"filled_shells": {"Cs 5p": {"electrons_per_atom": 6.0, "centre_eV": -6.92, "lower_mark_eV": -7.2, "upper_mark_eV": -6.6}, "Pd 4d": {"electrons_per_atom": 8.9, "centre_eV": -1.49, "lower_mark_eV": -3.8, "upper_mark_eV": -0.1}, "Br 4p": {"electrons_per_atom": 5.6, "centre_eV": -1.45, "lower_mark_eV": -3.4, "upper_mark_eV": -0.3}}, "shares_within_0.3_eV_of_the_valence_band_top_percent": {"Br 4p": 59, "Pd 4d": 39, "the rest": 2}, "shares_within_0.3_eV_of_the_conduction_band_bottom_percent": {"Br 4p": 52, "Pd 4d": 41, "the rest": 7}, "shares_of_the_highest_filled_state_percent": {"Br 4p": 67, "Pd 4d": 31, "the rest": 2}, "shares_of_the_lowest_empty_state_percent": {"Br 4p": 51, "Pd 4d": 41, "the rest": 9}}, "ground_state": {"method": "r²SCAN+rVV10", "program": "our DFT code", "energy_above_hull_meV_per_atom": 26, "magnetic_order": "none"}, "notes_on_the_results": {"notes": ["The highest energy at which Cs 5p holds most of the states is −6.60 eV, and the next band begins 2.65 eV above that."]}, "run_times": {"this_property": ["Our DFT code, r²SCAN+rVV10 single point with density of states (18 atoms, 3×3×3 k-mesh, 252-point k-mesh for the density of states): 45 s on 16 vCPUs (Intel Xeon)."]}}